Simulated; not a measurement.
{"formula": "Ba4Sr4Ca", "space_group": "I4/mmm", "property": "orbital make-up of the electronic states", "method": {"name": "r²SCAN, with Löwdin's projections of the states", "program": "our DFT code", "known_error": "In our tests on 61 crystals, our DFT code and VASP agreed within 0.05 eV on a centre and 1 point on a share nine times in ten, but another choice of orbitals often changes a share by 10 to 60% of itself, and typically moves a centre by 0.1 eV, or by 0.3 for an early metal's d and 0.7 for a metal's p."}, "notes": ["Our DFT code projects the states on free atoms' orbitals, made orthogonal by Löwdin's method, and our own script averages over energy, so counts and shares are approximate."], "caution": "Some of these results are doubtful; see the notes after them.", "structure": {"cell": {"a": 12.862, "c": 6.527}, "sites": [["Ba", "8i", 0.3262, 0, 0], ["Sr", "8h", 0.3384, 0.3384, 0], ["Ca", "2a", 0, 0, 0]], "relaxed_in": "r²SCAN", "starting_structure": "a calculated one from the Alexandria database"}, "values": {"filled_shells": null, "shares_at_the_fermi_level_percent": null}, "ground_state": {"method": "r²SCAN", "program": "our DFT code", "energy_above_hull_meV_per_atom": 36, "magnetic_order": "ferromagnetic", "kind_of_order_is_decided_in_this_method": false}, "notes_on_the_results": {"notes": ["A run for this analysis departs from the ground state's: a moment differs by 0.66 μB. So one of the two isn't converged, or they are in different states. For that reason its figures, which follow, don't count as the crystal's values. Filled states per atom, of the shells that this analysis covers, with their centre, and in brackets their mean energies around the 10% and the 90% mark: Ba 5p, 6.0 electrons at −14.75 eV (−14.87 to −14.66). Energies are from the Fermi level, and states are counted down to −17 eV. A shell may have gaps between its marks, and a little weight in a distant band can pull either one far out.", "A run for this analysis departs from the ground state's: a moment differs by 0.66 μB. So one of the two isn't converged, or they are in different states. For that reason its figures, which follow, don't count as the crystal's values. States at the Fermi level, per eV and per atom of each element: Ba 5d 1.004, Sr 4d 0.774 and Ca 3d 0.468. So the states there are 45% Ba 5d, 35% Sr 4d, 5% Ca 3d and 15% in other orbitals. The d shells of Ba, Sr and Ca are wide enough to take in part of their neighbours' states, so their shares can be too high. All the states, of both spins, per eV and atom: 0.989 at the Fermi level. Below it they average 0.999 over 0.3 eV and 0.941 over 1.5 eV, and above it 2.110 and 2.054. Within 1.5 eV of the Fermi level, and averaged over about 0.1 eV, that density is highest (2.37) at +0.25 eV. It is lowest (0.60) at the lower end of that range.", "The remaining notes are on the crystal's structure and ground state.", "The magnetic order is undecided, since no order with opposed spins was tried. DFT often gives a metal weak moments that the real one lacks, so this one's may not be real."]}, "run_times": {"this_property": ["Our DFT code, r²SCAN single point with density of states, 8 runs (9 atoms, 11×11×11 k-mesh for the density of states, spin-polarised): from 2.7 min (6×6×6 k-mesh) to 5.2 min (9×9×9 k-mesh) on 16 vCPUs (AMD EPYC), summing to 30 min.", "Of these, the runs added for the analysis of the shells (methods run: r²SCAN) used 3.9 vCPU-hours.", "Of these, the runs added for the analysis of the Fermi level (methods run: r²SCAN) used 4.0 vCPU-hours.", "A calculation may also rest on runs that weren't added for it."]}}